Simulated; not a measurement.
{"formula": "Sc2Zr", "space_group": "C2/m", "property": "magnetic ground state among collinear orders", "method": {"name": "r²SCAN", "program": "dft", "known_error": "On metals with no moment on V to Ni or in an f shell in our tests, it told rightly whether a magnet has a net moment or is an antiferromagnet in 4 of 7, gave moments to 7 of 18 that have no magnetic order, and made weak magnets' moments several times too large. Its competing phases and elements may have used any of our builds. Put on one zero, their energies agreed within 0.13 meV per atom in nine of ten, but about one magnetic run in fifty ended in another state."}, "notes": ["The moments are spins alone, and a site's is that within a sphere whose radius is about 0.4 of its atom's shortest bond.", "A label such as Sc1 counts that element's sites, in the structure's order.", "The polarisation is averaged over about 0.1 eV."], "caution": "Some of these results are doubtful; see the notes after them.", "values": {"magnetic_order": "ferromagnetic", "kind_of_order_is_decided_in_this_method": false, "net_moment_μB_per_formula_unit": 0.6, "magnetisation_T": 0.096, "site_moments_μB": {"Sc1": 0.23, "Sc2": 0.18, "Zr": -0.05}, "spin_polarisation_at_fermi_level_percent": 29, "list_of_orders": [{"order": "parallel spins", "energy_meV_per_magnetic_atom": 0}, {"order": "spins opposed in none of the Sc1–Sc1 pairs at 3.11 Å, all of the Sc2–Sc2 pairs at 3.22 Å and none of the Sc1–Sc2 pairs at 3.23 Å (0.2 μB on only half of the Sc)", "energy_meV_per_magnetic_atom": 1.7}, {"order": "spins opposed in all of the Sc1–Sc1 pairs at 3.11 Å, none of the Sc2–Sc2 pairs at 3.22 Å and all of the Sc1–Sc2 pairs at 3.23 Å", "energy_meV_per_magnetic_atom": 2.3}, {"order": "spins opposed in all of the Zr–Zr pairs at 3.10 Å (no moment on Sc and 0.2 μB on Zr)", "energy_meV_per_magnetic_atom": 11.6}]}, "structure": {"cell": {"a": 11.899, "b": 3.29, "c": 7.644, "beta": 103.48}, "sites": [["Sc", "4i", 0.134, 0, 0.0297], ["Sc", "4i", 0.1922, 0, 0.6378], ["Zr", "4i", 0.4783, 0, 0.6921]], "relaxed_in": "r²SCAN", "starting_structure": "a calculated one from the Materials Project"}, "ground_state": {"method": "r²SCAN", "program": "dft", "energy_above_hull_meV_per_atom": 5}, "notes_on_the_results": {"notes": ["By their coarse meshes of k-points, the list's energies can be several meV off.", "The magnetic order is undecided, since the lowest states are too close to rank with confidence. One of them has opposed spins and no net moment, and the values are for another. DFT often gives a metal weak moments that the real one lacks, so this one's may not be real.", "This is the lowest state found from 28 collinear starts. The list's distances and energies, per Sc, are from rougher runs with fewer k-points, on the structure relaxed from parallel spins. With the full k-points, and relaxed only where that promised a gain, the best other state lies 1.5 meV per Sc higher. The list leaves out further states, from +2.5 up."]}}